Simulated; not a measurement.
{"formula": "Zr4InSnC2", "space_group": "P-6m2", "property": "Bader charges", "method": {"name": "r²SCAN, with Bader's analysis of the density", "program": "our DFT code", "known_error": "In our tests on over 100 crystals, our DFT code's and VASP's mean charges of an element differed by 0.01 e in the median, and by about 0.3 e at most, in perchlorates, where our DFT code's match a calculation with all the electrons."}, "notes": ["A Bader charge is not an oxidation state: in a salt it's usually smaller, and in an alloy it also counts how the atoms share the space.", "Our own script averages the atoms' charges, and gives any maximum of the density on a bond between two like atoms of a non-metal or metalloid to those atoms.", "Electrons between the atoms, as in an electride, count as an atom's unless the density has a maximum there.", "The values leave out spin–orbit coupling."], "structure": {"cell": {"a": 3.374, "c": 14.809}, "sites": [["Zr", "2g", 0, 0, 0.3365], ["Zr", "2h", "1/3", "2/3", 0.1693], ["In", "1a", 0, 0, 0], ["Sn", "1d", "1/3", "2/3", 0.5], ["C", "2i", "2/3", "1/3", 0.252]], "relaxed_in": "r²SCAN", "starting_structure": "a calculated one from the Open Quantum Materials Database"}, "values": {"mean_charges_e": {"Zr": 1.6, "In": -0.96, "Sn": -0.99, "C": -2.23}, "mean_basin_volumes_Å3": {"Zr": 14.4, "In": 29.4, "Sn": 28.9, "C": 15.0}}, "ground_state": {"method": "r²SCAN", "program": "our DFT code", "energy_above_hull_meV_per_atom": 0, "magnetic_order": "none"}, "run_times": {"this_property": ["Our DFT code, r²SCAN single point with Bader charges (8 atoms, 900 k-points): 20 s on 4 vCPUs (AMD EPYC)."]}}